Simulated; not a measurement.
{"formula": "Ti2Rh2In", "space_group": "P4/mbm", "property": "plasma frequency and Fermi velocity", "method": {"name": "r²SCAN", "program": "The DFT code and BoltzTraP2 26.3.1", "known_error": "In our tests on 28 metals, its plasma frequencies missed the measured ones by 13% in the median and were mostly too high, most of all in the magnets Fe and FeSn, at 1.7 and 2.6 times the measured."}, "notes": ["BoltzTraP2 interpolated the bands from 330 irreducible k-points. The sums over the Fermi surface are at 300 K, without spin–orbit coupling. The plasma frequency is Drude's, unscreened. All electrons are taken to have one mean free path λ, which isn't calculated. Correlations that make electrons heavier are left out."], "structure": {"cell": {"a": 7.385, "c": 2.983}, "sites": [["Ti", "4g", 0.1613, 0.6613, 0], ["Rh", "4h", 0.3665, 0.8665, 0.5], ["In", "2b", 0, 0, 0.5]], "relaxed_in": "r²SCAN", "starting_structure": "a calculated one from the Open Quantum Materials Database"}, "values": {"plasma_frequency_eV": 3.67, "rms_fermi_velocity_1e5_m_per_s": 3.23, "resistivity_times_mean_free_path_1e-16_ohm_m2": 13.4, "lowest_plasma_frequency_eV": 3.47, "highest_plasma_frequency_eV": 4.02, "resistivity_times_mean_free_path_along_best_axis_1e-16_ohm_m2": 12.7, "resistivity_times_mean_free_path_along_worst_axis_1e-16_ohm_m2": 13.8}, "ground_state": {"method": "r²SCAN", "program": "dft", "energy_above_hull_meV_per_atom": 24, "magnetic_order": "none"}, "notes_on_the_results": {"notes": ["The plasma frequency is 3.47 eV in the ab plane and 4.02 along c, with a root mean square of 3.67. On their own k-mesh, these sums have 0.80 states per eV and atom at the Fermi level.", "The resistivity times λ is 13.8 × 10⁻¹⁶ Ω m² in the ab plane and 12.7 along c, with a harmonic mean of 13.4."]}, "run_times": {"this_property": ["r²SCAN single point with band energies (10 atoms, 288 k-points, bands at 60 k-points): 17 s on 4 vCPUs (AMD EPYC).", "r²SCAN single point with band energies, 4 runs (10 atoms, 288 k-points): from 9 s (bands at 140 k-points) to 17 s (bands at 320 k-points) on 16 vCPUs (AMD EPYC), summing to 47 s.", "BoltzTraP2, band interpolation and Boltzmann transport, 3 runs (10 atoms, 8 bands): from 3 s (60 irreducible k-points) to 5 s (330 irreducible k-points) on 4 vCPUs (AMD EPYC), summing to 11 s.", "Together these used 14 vCPU-minutes."]}}